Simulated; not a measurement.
{"formula": "Li2V2Se3S", "space_group": "P3m1", "property": "orbital make-up of the electronic states", "method": {"name": "r²SCAN, with Löwdin's projections of the states", "program": "our DFT code", "known_error": "In our tests on 61 crystals, our DFT code and VASP agreed within 0.05 eV on a centre and 1 point on a share nine times in ten, but another choice of orbitals often changes a share by 10 to 60% of itself, and typically moves a centre by 0.1 eV, or by 0.3 for an early metal's d and 0.7 for a metal's p."}, "notes": ["Our DFT code projects the states on free atoms' orbitals, made orthogonal by Löwdin's method, and our own script averages over energy, so counts and shares are approximate.", "A shell's centre is the mean energy of the middle 80% of its filled states, over all its element's atoms, and its marks are the means around their 10% and 90% points. Its count includes its share of the bonds, so a formally empty shell has one too.", "Energies are from the valence-band top, and states are counted down to −17 eV. A shell may have gaps between its marks, so its centre is a mean and needn't be a level. Weight in a distant band can pull a mark far out, and the centre too.", "The shares of the highest filled and the lowest empty state are means over any states that are degenerate with them. Those within 0.3 eV can differ, since a flatter band nearby can outweigh that state.", "The rest of the states lies in shells that aren't named, such as most elements' outer s, or in no orbital, as between the atoms. Most metals' empty p shells aren't projected on, so their neighbours' counts and shares take in part of that weight.", "These states are calculated without spin–orbit coupling, which would split Se 4p.", "The remaining notes are on the crystal's structure and ground state.", "r²SCAN can choose the wrong magnetic order, or give one to a crystal that really has none."], "caution": "The crystal's structure or ground state is in some doubt; see the notes after the results.", "structure": {"cell": {"a": 3.464, "c": 13.176}, "sites": [["Li", "1a", 0, 0, 0], ["Li", "1a", 0, 0, 0.4911], ["V", "1a", 0, 0, 0.2322], ["V", "1a", 0, 0, 0.7433], ["Se", "1b", "1/3", "2/3", 0.624], ["Se", "1b", "1/3", "2/3", 0.8621], ["Se", "1c", "2/3", "1/3", 0.3529], ["S", "1c", "2/3", "1/3", 0.1236]], "relaxed_in": "r²SCAN", "starting_structure": "a calculated one from the Open Quantum Materials Database"}, "values": {"filled_shells": {"V 3d": {"electrons_per_atom": 3.8, "centre_eV": -2.02, "lower_mark_eV": -5.4, "upper_mark_eV": -0.4}, "Se 4p": {"electrons_per_atom": 4.8, "centre_eV": -3.48, "lower_mark_eV": -5.5, "upper_mark_eV": -1.7}, "S 3p": {"electrons_per_atom": 4.8, "centre_eV": -3.85, "lower_mark_eV": -5.6, "upper_mark_eV": -2.0}}, "shares_within_0.3_eV_of_the_valence_band_top_percent": {"V 3d": 79, "Se 4p": 16, "S 3p": 1, "the rest": 5}, "shares_within_0.3_eV_of_the_conduction_band_bottom_percent": {"V 3d": 76, "Se 4p": 12, "S 3p": 7, "the rest": 5}, "shares_of_the_highest_filled_state_percent": {"V 3d": 81, "Se 4p": 16, "the rest": 3}, "shares_of_the_lowest_empty_state_percent": {"V 3d": 74, "Se 4p": 11, "S 3p": 9, "the rest": 6}}, "ground_state": {"method": "r²SCAN", "program": "our DFT code", "energy_above_hull_meV_per_atom": 59, "magnetic_order": "antiferromagnetic"}, "notes_on_the_results": {"notes": ["The remaining notes are on the crystal's structure and ground state.", "A non-collinear magnetic order, of which none was calculated, is likely to be lower.", "In its magnetic order, a distortion shifts atoms by up to 0.02 Å, which is averaged out in the structure that is given.", "Calculated moments can open a gap as narrow as this crystal's in one that is really a metal, as r²SCAN's do in TaSe₂, though a real gap may also be wider."]}, "run_times": {"this_property": ["Our DFT code, r²SCAN single point with density of states (32 atoms, 5×5×5 k-mesh, 810-point k-mesh for the density of states, spin-polarised): 14 min on 16 vCPUs (Intel Xeon)."]}}